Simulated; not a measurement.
{"formula": "Na3Tm2InSe6", "space_group": "C2/m", "property": "point defect", "of": {"defect": "Mg on Na's site", "site": ["Na", "4g", 0, 0.3342, 0]}, "method": {"name": "r²SCAN+rVV10 supercell at one k-point, searched from several starting structures in PBEsol, corrected for its size, and set against HSE06's band edges", "program": "VASP 6.6.1, with our DFT code for the band edges and the permittivity, and pydefect 0.10.1 for the correction"}, "notes": ["Charges from +1 to −1 were calculated, in a supercell of 48 atoms whose images lie 10.8 Å apart. There, at one mean-value k-point, away from Γ, VASP relaxed eleven defect structures with PBEsol, and then, with r²SCAN+rVV10, the best at each charge that the defect held. A relaxation stops, often at its first step in the second functional, once it is predicted to gain under 4 meV more in the first or 8 meV in the second, and that gain is counted. One that runs out of steps may have up to 50 meV left. The size correction (after Kumagai and Oba) uses a static permittivity of 9.2 to 16.6 by axis. Of two sites it is on the one that is lowest at a charge of +1, by 0.05 eV in PBEsol. Its other charges were started only there, and on another site its levels may differ.", "Only the nearest neighbours are listed, so longer bonds may be left out.", "The remaining notes are on the crystal's structure and ground state.", "Tm is calculated as trivalent, with its 4f electrons held in the core, so their moment and levels are left out. Its PAW file is pslibrary's, regenerated with an added f projector that was set by agreement with VASP.", "Tm's empty 4f level may really lie below the conduction band, and narrow the gap.", "The gap in r²SCAN+rVV10 is typically 20 to 30% too narrow, by our tests."], "caution": "Some of these results are doubtful; see the notes after them.", "structure": {"cell": {"a": 6.973, "b": 12.076, "c": 7.272, "beta": 108.61}, "sites": [["Na", "2a", 0, 0, 0], ["Na", "4g", 0, 0.3342, 0], ["Tm", "4h", 0, 0.1667, 0.5], ["In", "2d", 0, 0.5, 0.5], ["Se", "4i", 0.247, 0, 0.7281], ["Se", "8j", 0.2409, 0.3353, 0.7289]], "relaxed_in": "r²SCAN+rVV10", "starting_structure": "a calculated one from the Alexandria database"}, "values": {"host_band_gap_eV": 2.21, "stable_charges": [1, 0], "transition_levels": [{"charges": "+1/0", "above_valence_band_eV": 2.16, "below_conduction_band_eV": 0.04, "kind": "shallow donor"}], "formation_energy_with_fermi_level_at_valence_band_top_eV": {"+1": -0.99, "0": 1.18}, "formation_energy_with_fermi_level_in_mid_gap_eV": 0.12, "growth_for_these_energies": {"favours_the_defect": "most", "chemical_potentials_from_elements_at_0_K_eV": {"Mg": -2.11, "Na": -1.91}, "in_equilibrium_with": ["the phases into which the crystal would decompose, in its place", "solid NaInSe₂ from the Materials Project", "solid InSe from the Materials Project", "solid MgSe from the Materials Project"]}}, "ground_state": {"method": "r²SCAN+rVV10", "program": "our DFT code", "energy_above_hull_meV_per_atom": 19, "magnetic_order_without_4f_moments": "none"}, "notes_on_the_results": {"notes": ["Aligned by the mean electrostatic potential, HSE06's valence-band top lies 0.27 eV below r²SCAN+rVV10's, and its conduction-band bottom 0.18 eV above r²SCAN+rVV10's, whose gap is 1.76 eV with the supercell's settings. The 4f electrons of Tm are held in the core, so any band edge, level or trapping that they would bring is left out. Unless it is said below, a deep level stays put while those edges move, so its depth changes by that edge's shift.", "The level (+1/0) is shallow: no deeper state of its electron was found by a search that began in PBEsol, and a hydrogen-like model with a calculated band mass of 0.57 free-electron masses binds it by roughly 0.042 eV.", "At a charge of +1, it has 6 Se at 2.78 to 2.86 Å, where Na had 6 Se at 2.97 to 3.01 Å.", "The competing phases have Tm only as trivalent, so a real phase with another valence could raise the defect's least cost. These energies put the crystal 19 meV per atom above its competing phases of other formulas, which is within the functional's error, so it is taken as level with them, which narrows the chemical potentials' range or fixes them.", "At a charge of −1 the extra electrons spread widely from each of the search's usual starting structures that settled in PBEsol, whose conduction band lies too low. So four distorted starting structures were relaxed again at a k-point where that band lies 0.35 eV higher. None gave a settled structure with those electrons localised in the gap. A DX centre isn't ruled out.", "With the Fermi level less than 0.99 eV above the valence-band top its energy is below zero, so it would form until it had pushed the Fermi level back."], "on_the_method": {"known_error": "Twenty donors' levels were 0.15 eV from measured ones on average, but the seven deeper than 0.1 eV were 0.4 off and the worst 1.4; formation energies were 0.5 eV off for Schottky and Frenkel pairs, nearly all in halides, and a like calculation of neutral oxygen vacancies was 0.8 eV off."}}, "run_times": {"this_property": ["Our DFT code, r²SCAN single point, 2 runs (12 atoms): 21 s (32 k-points) and 47 s (135 k-points) on 4 vCPUs (Intel Xeon).", "Our DFT code, r²SCAN single point with band energies (12 atoms, 32 k-points, bands at 84 k-points): 12 s on 16 vCPUs (AMD EPYC).", "Our DFT code, r²SCAN single point with band energies, 3 runs (12 atoms): from 13 s (32 k-points, bands at 11 k-points) to 25 s (84 k-points, bands at 4 k-points) on 4 vCPUs (Intel Xeon), summing to 57 s.", "Our DFT code, HSE06 single point with band energies (12 atoms, 36 k-points, bands at 2 k-points): 97 s on 16 vCPUs (AMD EPYC).", "Our DFT code, r²SCAN DFPT Γ-point phonons, permittivity and Born charges with their ground state (12 atoms, 60 k-points, 320-point k-mesh for the field's response in a reduced basis): 15 min on 16 vCPUs (Intel Xeon).", "pydefect, finite-size charge corrections, 10 runs: 1 to 2 s each on 4 vCPUs (AMD EPYC), summing to 16 s.", "Its runs, timed or not, include those on the perfect crystal, and any on an element, but not those behind its hull of competing phases."]}}